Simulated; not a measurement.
{"formula": "CaCu3Fe4O12", "space_group": "Im-3", "property": "electric field gradients and quadrupole couplings", "method": {"name": "r²SCAN+U (U = 3 eV on Cu and 2.5 eV on Fe)", "program": "dft", "known_error": "In our tests on 74 crystals, none a known magnet or with a U, 83 quadrupole couplings lay typically 10% from the measured ones, but small ones can be far off, and in four salts with nearly degenerate d orbitals Fe's Mössbauer splittings were mostly 1.6 to 3 times too large."}, "notes": ["The gradients are for atoms at rest. Vzz is the tensor's principal value of largest size. A coupling is the size of eQVzz/h, for the isotope's tabulated quadrupole moment Q (Stone, IAEA, INDC(NDS)-0833, 2021).", "The remaining notes are on the crystal's structure and ground state.", "r²SCAN+U can choose the wrong magnetic order, or give one to a crystal that really has none."], "caution": "Some of these results are doubtful; see the notes after them.", "values": {"sites": {"Ca": {"Vzz_1e21_V_per_m2": -0.3, "asymmetry": 0.0, "isotope": "43Ca", "quadrupole_coupling_size_MHz": 0.3, "highest_NQR_line_MHz": 0.064}, "Cu": {"Vzz_1e21_V_per_m2": -13.0, "asymmetry": 0.19, "Vzz_axis": "along ⟨100⟩", "isotope": "63Cu", "quadrupole_coupling_size_MHz": 69.0, "highest_NQR_line_MHz": 34.7}, "Fe": {"Vzz_1e21_V_per_m2": -3.25, "asymmetry": 0.28}, "O": {"Vzz_1e21_V_per_m2": -10.6, "asymmetry": 0.29, "isotope": "17O", "quadrupole_coupling_size_MHz": 6.55, "highest_NQR_line_MHz": 1.93}}}, "structure": {"cell": {"a": 7.346}, "sites": [["Ca", "2a", 0, 0, 0], ["Cu", "6b", 0, 0.5, 0.5], ["Fe", "8c", 0.25, 0.25, 0.25], ["O", "24g", 0, 0.1695, 0.3121]], "relaxed_in": "r²SCAN+U (U = 3 eV on Cu and 2.5 eV on Fe)", "starting_structure": "a calculated one from the Materials Project"}, "ground_state": {"method": "r²SCAN+U", "program": "dft", "energy_above_hull_meV_per_atom": 50, "magnetic_order": "ferrimagnetic"}, "notes_on_the_results": {"notes": ["By Löwdin's projections, Cu's d orbitals hold 9.20 electrons, and dxy + dx²−y² − (dxz + dyz)/2 − dz² is −0.69, with z along the axis of Vzz. These counts move charge from anions to cations, so they compare only between sites with like neighbours, and to about 0.03 electron. A positive imbalance makes Vzz more positive, but uneven p orbitals, which aren't counted, often outweigh it.", "At Ca, Fe and O, a coarser mesh of k-points may change the gradient by up to a quarter, or by 0.04 × 10²¹ V/m² where it is small.", "The gradients are those of the magnetic state, whose order, uneven filling of the orbitals or slight distortion can give a site a gradient or an asymmetry that the structure's symmetry forbids. Where it makes a site's atoms differ, the largest is given. Vzz runs from −3.25 to −0.25 at Fe and from −10.6 to −9.3 at O. An NQR line leaves out the hyperfine field of that order, which would split it.", "The remaining notes are on the crystal's structure and ground state.", "In its magnetic order, a distortion strains the crystal by up to 0.3% and shifts atoms by up to 0.02 Å, which is averaged out in the structure that is given.", "The electrons with a U may settle in several states, and this is the lowest that a search found in this cell.", "The crystal comes out as a metal with its U, which suits insulators: a U favours moments, and an order of charges or orbitals that would open a gap can be missed."]}, "run_times": {"this_property": ["r²SCAN+U single point with electric field gradients, 2 runs (20 atoms, spin-polarised): 41 s (8×8×8 k-mesh) and 1.8 min (864 k-points) on 16 vCPUs (AMD EPYC).", "r²SCAN+U single point (20 atoms, 8×8×8 k-mesh, spin-polarised): 91 s on 16 vCPUs (Intel Xeon).", "Together these used 63 vCPU-minutes."]}}